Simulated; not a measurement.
{"formula": "K2ZnAt4O12·2H2O", "space_group": "C2", "property": "relaxed structure and formation energy", "method": {"name": "r²SCAN", "program": "our DFT code", "known_error": "On oxides and halides in our tests, it missed measured formation enthalpies by 0.07 eV per atom and volumes by 1% on average."}, "notes": ["A learned potential took the relaxation's first steps, and DFT finished it. No distortion of lower symmetry was looked for, except any that an order of spins or orbitals brings, so the crystal may be unstable against one.", "The values with spin–orbit coupling rest on a further run, with no atom moved. All the others leave it out. In our tests on six compounds, our DFT code and VASP differed by 0.01 eV per atom on average in the coupling's effect on the formation energy.", "The hull is built from a list of measured and predicted phases of these elements, in the same method. Most of those were relaxed by a learned potential and then loosely by DFT, which in a few left the potential's cell as it was.", "A label such as K1 counts that element's sites, in the structure's order.", "Our list of phases has no other structure of this formula, so none was compared.", "Nearly all the compounds of At from which the hull is built are copies of like elements' compounds, so a missing competing phase is likelier than usual.", "Spin–orbit coupling, left out unless a result names it, is strong in At. In our r²SCAN tests it raised four astatides' formation energies by 0.2 eV per At atom, lowered KAtF₄'s by as much, and narrowed the astatides' gaps by up to 0.9 eV.", "Astatine has no stable isotope, so this crystal is radioactive.", "The gap in r²SCAN is typically 20 to 30% too narrow, by our tests.", "With spin–orbit coupling a gap in r²SCAN is usually too narrow, so it needn't be nearer the real one than the gap without."], "values": {"formation_energy_eV_per_atom": -0.885, "energy_above_hull_meV_per_atom": 0, "band_gap_eV": 2.71, "gap_is_direct": false, "least_direct_gap_eV": 2.78, "density_g_per_cm3": 6.07, "volume_Å3_per_atom": 13.27, "magnetic_order": "none", "formation_energy_with_spin_orbit_eV_per_atom": -0.798, "band_gap_with_spin_orbit_eV": 2.25, "least_direct_gap_with_spin_orbit_eV": 2.32, "dimensions_of_bonding": 3, "is_polar": true, "nearest_neighbours_Å": {"O–H": 1.0, "At–O": 1.93, "Zn–O": 1.98, "K–O": 2.69}, "neighbours": {"K1": "8 O at 2.69 to 2.98 Å", "K2": "8 O at 2.72 to 2.81 Å", "Zn": "6 O at 1.98 to 2.20 Å [ZnO₆ octahedron, uneven bonds, angles 85 to 95°]", "At1 and At2": "5 O (3 at 1.93 to 2.00 and 2 at 2.33 to 2.58 Å)", "O1 and O2": "2 H at 1.00 Å (115 to 116° apart) and 1 Zn at 1.98 to 2.01 Å", "O3": "1 At at 1.96 Å, 1 Zn at 2.20 Å (At–O–Zn 133°) and 1 K at 2.82 Å", "O4": "1 H at 1.57 Å (bonded to another atom), 1 At at 1.93 Å and 1 K at 2.81 Å", "O5": "2 At at 2.00 and 2.58 Å, 1 Zn at 2.17 Å and 1 K at 2.98 Å", "O6": "1 H at 1.57 Å (bonded to another atom), 2 At at 1.98 and 2.50 Å (At–O–At 110°) and 1 K at 2.80 Å", "O7 and O8": "2 At (1 at 1.99 and 1 at 2.33 to 2.35 Å) (132 to 136° apart) and 2 K at 2.69 to 2.74 Å", "H1 and H2": "1 O at 1.00 Å, facing 1 O at 1.57 Å (O–H···O 165 to 173°)"}, "shortest_distances_of_other_pairs_Å": {"K–K": 3.54, "K–Zn": 4.0}, "lowest_mixture_of_other_formulas": [{"formula": "KAtO3", "space_group": "P1", "share_of_atoms": 0.4, "formation_energy_eV_per_atom": -0.98, "structure_is_by_analogy": true}, {"formula": "ZnAt2O6", "space_group": "P2_1", "share_of_atoms": 0.36, "formation_energy_eV_per_atom": -0.652, "structure_is_by_analogy": true}, {"formula": "H2O", "space_group": "Cmc2_1", "share_of_atoms": 0.24, "formation_energy_eV_per_atom": -1.045, "structure_is_from": "the Materials Project"}], "energy_above_that_mixture_meV_per_atom": -7}, "structure": {"cell": {"a": 13.812, "b": 7.356, "c": 7.96, "beta": 124.89}, "sites": [["K", "2a", 0, 0, 0], ["K", "2a", 0, 0.4806, 0], ["Zn", "2b", 0, 0.9523, 0.5], ["At", "4c", 0.2296, 0.7489, 0.9625], ["At", "4c", 0.25, 0.2475, 0.5124], ["O", "2b", 0, 0.2217, 0.5], ["O", "2b", 0, 0.6795, 0.5], ["O", "4c", 0.1299, 0.9297, 0.4247], ["O", "4c", 0.1314, 0.387, 0.8439], ["O", "4c", 0.14, 0.9764, 0.8235], ["O", "4c", 0.1411, 0.5426, 0.4238], ["O", "4c", 0.1676, 0.7429, 0.1354], ["O", "4c", 0.1825, 0.2377, 0.2145], ["H", "4c", 0.0489, 0.2951, 0.6287], ["H", "4c", 0.0493, 0.6071, 0.4682]], "relaxed_in": "r²SCAN", "before_relaxation": {"source": "a guess, made by putting other elements into another crystal's structure, with its cell estimated from like compounds, by learned potentials and a fit to DFT's volumes", "space_group": "C2", "cell": {"a": 13.653, "b": 7.546, "c": 8.055, "beta": 125.99}, "sites": [["K", "2a", 0, 0, 0], ["K", "2a", 0, 0.4871, 0], ["Zn", "2b", 0, 0.9295, 0.5], ["At", "4c", 0.2321, 0.7436, 0.9679], ["At", "4c", 0.2479, 0.2509, 0.5069], ["O", "2b", 0, 0.197, 0.5], ["O", "2b", 0, 0.6615, 0.5], ["O", "4c", 0.1178, 0.9128, 0.4107], ["O", "4c", 0.1215, 0.3781, 0.8369], ["O", "4c", 0.1384, 0.9622, 0.8166], ["O", "4c", 0.148, 0.5308, 0.4286], ["O", "4c", 0.1693, 0.7451, 0.1415], ["O", "4c", 0.1797, 0.2395, 0.2057], ["H", "4c", 0.0456, 0.2712, 0.6256], ["H", "4c", 0.0498, 0.5901, 0.4722]]}}, "notes_on_the_results": {"notes": ["Through its 6 O, Zn shares corners with 6 At. Through its 5 O, At1 shares corners with 2 Zn and 4 At (At–O–At 108 to 136°). Through its 5 O, At2 shares corners with 1 Zn and 4 At (At–O–At 110 to 136°). That count leaves out K.", "The formation energy is relative to bcc K, hcp Zn, solid At₂ (a calculated form, as the solid has never been made), O₂ molecules and H₂ molecules.", "The relaxed crystal is itself among the listed phases, one built by analogy with a form of K₂ZnH₄I₄O₁₄.", "No moments survive from a start with parallel spins.", "The band gap is indirect, from a point near k = (0, 0.63, 0) to the zone-boundary point k = (1, 0, 0). The least direct gap lies at the zone-boundary point k = (1, 0, 0). Here k is in the reciprocal axes of the conventional cell."]}, "run_times": {"relaxation_and_ground_state": ["The learned potential PET-MAD, first guess at the structure, which DFT may not use (25 atoms): 13 s on 4 vCPUs (AMD EPYC).", "Our DFT code, r²SCAN single point, 2 runs (25 atoms): 45 s (24 k-points) and 2.4 min (3×3×3 k-mesh, spin-polarised) on 4 vCPUs (Intel Xeon).", "Our DFT code, r²SCAN single point (25 atoms, 5×5×5 k-mesh): 13 s on 16 vCPUs (AMD EPYC).", "Our DFT code, r²SCAN relaxation (25 atoms, 3×3×3 k-mesh, 20 steps): 2.5 min on 16 vCPUs (Intel Xeon).", "Our DFT code, r²SCAN single point with band energies, 2 runs (25 atoms, 3×3×3 k-mesh): 30 s (bands at 19 k-points) and 38 s (bands at 86 k-points) on 16 vCPUs (Intel Xeon).", "Our DFT code, r²SCAN+SOC single point with band energies, 2 runs (25 atoms, 24 k-points): 49 s (bands at 11 k-points) and 9.7 min (with a search for the band edges over many further k-points) on 16 vCPUs (AMD EPYC).", "Together these used 4.1 vCPU-hours."]}}